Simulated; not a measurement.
{"material": "amorphous In₄₆Sn₃₁Si₁₇Ge₆ oxide", "nominal_atomic_percent": {"Ge": 2.17, "In": 16.61, "O": 63.9, "Si": 6.14, "Sn": 11.19}, "how_its_cells_were_made": "The learned potential PET-MAD-S 1.6 cooled 6 melts of about 98 atoms (starting temperature 3300 to 3700 K) at 73 to 82 K/ps, with its pressure corrected to DFT's, to 45% of their starting temperature, and then to 300 K in a few ps. VASP, in r²SCAN+rVV10 without spin, then relaxed each glass's atoms and volume at 0 K. Springs kept the hot anions from pairing. So fast a quench leaves more disorder than a real glass has, and the composition may really crystallise or unmix.", "cell": "Number 4 of 6. One cell's values scatter about the glass's.", "atoms_in_the_cell": {"Ge": 2, "In": 16, "O": 62, "Si": 6, "Sn": 11}, "structure": {"method": "A learned potential's quench, last relaxed in r²SCAN+rVV10 by our DFT code.", "cubic_cell_side_angstrom": 10.951, "positions_angstrom": {"Ge": [[7.33, 7.21, 8.39], [6.15, 9.87, 5.49]], "In": [[1.04, 0.77, 7.06], [5.0, 7.39, 0.45], [7.21, 6.9, 3.72], [1.87, 6.26, 4.44], [4.17, 9.13, 3.24], [2.45, 9.8, 10.02], [2.76, 6.84, 9.19], [5.41, 4.56, 9.13], [10.56, 9.11, 8.99], [6.34, 1.53, 3.32], [4.91, 7.05, 6.08], [0.89, 4.06, 10.58], [5.38, 9.93, 8.63], [6.54, 1.87, 0.11], [3.32, 3.96, 1.81], [5.71, 2.4, 6.96]], "O": [[10.29, 2.37, 3.67], [1.72, 7.91, 10.89], [5.42, 2.9, 4.9], [5.32, 4.12, 2.64], [1.58, 5.14, 8.92], [7.29, 8.92, 8.12], [3.01, 3.42, 10.74], [10.03, 9.34, 6.99], [2.88, 0.54, 0.28], [9.25, 4.09, 5.85], [7.05, 3.7, 7.9], [7.91, 9.61, 5.59], [10.38, 10.74, 4.6], [5.8, 5.57, 4.89], [4.18, 8.55, 9.75], [4.98, 9.16, 6.67], [2.95, 10.62, 2.69], [6.24, 10.7, 10.37], [1.57, 8.53, 8.39], [1.13, 5.1, 6.09], [3.26, 7.86, 4.73], [8.69, 6.44, 1.11], [7.67, 2.85, 2.0], [4.26, 5.85, 10.26], [5.45, 9.18, 1.49], [8.58, 2.03, 10.61], [5.9, 6.38, 7.83], [7.11, 7.12, 10.17], [10.22, 3.54, 8.9], [3.37, 4.72, 4.09], [6.5, 4.07, 10.85], [7.04, 0.37, 1.71], [3.35, 7.49, 1.96], [1.37, 2.54, 5.98], [1.84, 2.3, 8.48], [8.99, 10.64, 9.23], [4.76, 1.63, 1.71], [0.7, 10.93, 9.17], [9.2, 7.57, 3.79], [2.16, 10.45, 6.02], [8.29, 5.15, 3.26], [1.96, 5.46, 1.05], [9.64, 0.57, 2.17], [0.67, 7.82, 5.37], [8.06, 1.11, 4.42], [10.26, 4.32, 1.17], [7.96, 9.02, 0.79], [2.32, 2.27, 2.37], [0.67, 7.27, 2.39], [5.27, 2.26, 9.26], [3.58, 0.09, 8.64], [9.73, 7.73, 10.14], [6.5, 0.4, 7.01], [0.23, 2.08, 0.06], [0.42, 4.98, 3.64], [3.12, 6.86, 7.09], [5.33, 10.84, 4.31], [9.84, 1.27, 7.31], [5.92, 8.3, 4.48], [6.19, 6.51, 1.93], [4.14, 3.88, 7.41], [8.74, 6.34, 7.85]], "Si": [[3.21, 1.01, 1.87], [6.69, 10.03, 0.86], [1.91, 7.08, 1.33], [4.95, 4.34, 4.24], [9.52, 0.89, 3.76], [8.43, 7.65, 0.08]], "Sn": [[2.21, 8.58, 6.44], [8.89, 4.35, 7.72], [10.08, 1.45, 9.41], [9.64, 2.4, 1.4], [7.09, 4.74, 1.64], [9.97, 8.88, 5.04], [0.01, 3.64, 5.04], [3.36, 1.78, 9.7], [2.14, 3.97, 7.36], [8.47, 10.65, 7.29], [10.05, 5.93, 2.5]]}}, "density": {"method": "The volume that VASP's r²SCAN+rVV10 gave after the learned potential's quench.", "known_error": "It was 4% from the measured density (root mean square) in 45 oxide glasses and dense films.", "g_per_cm3": 5.63}, "thermal_conductivity": {"method": "Calculated by the harmonic theory of Allen and Feldman, in r²SCAN+rVV10 without spin, by our plane-wave PAW DFT code. That relaxed the cell's atoms again at its volume, to 0.003 eV/Å, and found its force constants by perturbation theory, at 500 eV and Γ. They were interpolated to 4×4×4 wavevectors, with the long-ranged forces of the Born charges. A mode's diffusivity sums its couplings to the others by the heat flux, and we gave that sum's delta function a Gaussian's standard deviation of 1.2 meV, which is four spacings of the lower half of the modes. The modes have Bose–Einstein statistics, and the structure is frozen at every temperature. Anharmonicity, the long free paths of sound waves, any electrons' heat and a film's interfaces are left out.", "known_error": "It usually reads low, and it failed its check on films. For about 55 bulk oxide glasses at room temperature, it gave a median 0.8 of the measured value, and 0.65 to 1.1 for eight in ten. About a quarter of those were measured as diffusivities, which we multiplied by our own heat capacities. For 19 oxide and nitride films the median was 0.8 too, but that range was 0.5 to 1.6, and it predicted the changes between one laboratory's films no better than assuming none. In–Zn and In–Ga–Zn oxides read 0.45 to 0.75, and no oxide of Hf or Zr could be checked. Other temperatures are nearly unchecked, and the cold values can be much lower still, as Si₃N₄'s was at 100 K.", "at_300_k_w_per_m_k": 0.623, "along_x_y_and_z_at_300_k_w_per_m_k": [0.591, 0.686, 0.592], "by_temperature_w_per_m_k": {"100 K": 0.36, "150 K": 0.468, "200 K": 0.54, "250 K": 0.589, "300 K": 0.623, "400 K": 0.665, "500 K": 0.688, "600 K": 0.702}}, "dielectric_response": {"method": "Perturbation theory in r²SCAN+rVV10 by our DFT code, on a shifted 2×2×2 mesh, with the ions' part from the harmonic modes at Γ. One soft mode can dominate that part in a cell.", "known_error": "These weren't themselves checked against measurements. In 356 oxide cells both constants were a median 2% above those of a method in VASP, whose static constant erred by about 25% against measured oxides. That one was 1.6 to 1.8 times too high for five of nine films with much La or Zr, and only 0.4 to 0.6 of the four highest measured constants, those of Nb₂O₅, SrTa₂O₆, LaLuO₃ and a bismuth borate.", "electronic_dielectric_constant": 3.71, "static_dielectric_constant": 11.1, "mean_born_charges_e": {"Ge": 3.41, "In": 3.29, "O": -1.95, "Si": 3.25, "Sn": 3.84}}, "run_times": ["r²SCAN+rVV10 relaxation, perturbation theory with a field and Allen–Feldman sums in our DFT code (97 atoms): 601 s on 16 vCPUs (AMD EPYC)."]}